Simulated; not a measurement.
{"formula": "Pa2OF8", "space_group": "C2/m", "property": "band gap", "method": {"name": "HSE06, without phonons or spin–orbit coupling, but for the values that name the coupling", "program": "dft", "known_error": "In our three tests on gaps that end in an empty f level, HSE06 without spin–orbit coupling lay 0 to 1.1 eV above the measured optical gap."}, "notes": ["The change that spin–orbit coupling makes to the gap is from HSE06 made self-consistent with it.", "Coordinates of k are in the reciprocal axes of the conventional cell.", "The remaining notes are on the crystal's structure and ground state.", "Few compounds of Pa have been made, so a missing competing phase is likelier than usual."], "structure": {"cell": {"a": 9.861, "b": 7.646, "c": 4.488, "beta": 92.43}, "sites": [["Pa", "4i", 0.2097, 0, 0.0524], ["O", "2a", 0, 0, 0], ["F", "4i", 0.1626, 0, 0.5455], ["F", "4i", 0.3968, 0, 0.2524], ["F", "8j", 0.1712, 0.2781, 0.1933]], "relaxed_in": "r²SCAN", "starting_structure": "a calculated one from the Alexandria database"}, "values": {"band_gap_eV": 5.51, "gap_type": "indirect", "valence_top_at": "zone-boundary point k = (0, 0, 0.5)", "conduction_bottom_at": "zone-boundary point k = (1, 0, −0.5)", "least_direct_gap_eV": 5.58, "least_direct_gap_at": "zone-boundary point k = (1, 0, −0.5)", "band_gap_with_spin_orbit_eV": 5.3, "least_direct_gap_with_spin_orbit_eV": 5.36}, "ground_state": {"method": "r²SCAN", "program": "dft", "energy_above_hull_meV_per_atom": 24, "band_gap_eV": 3.93, "band_gap_with_spin_orbit_eV": 3.67, "magnetic_order": "none"}, "run_times": {"this_property": ["HSE06 single point with band energies, 2 runs (11 atoms, 36 k-points, bands at 4 k-points): 36 to 42 s each on 16 vCPUs (Intel Xeon).", "HSE06+SOC single point with band energies (11 atoms, 36 k-points, bands at 4 k-points): 6.5 min on 16 vCPUs (Intel Xeon).", "Together these used 2.1 vCPU-hours."]}}